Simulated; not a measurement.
{"formula": "BaZnP2O7", "space_group": "P-1", "property": "surface energy and band edges", "of": {"face": "(1 0 0)", "termination": "O, with O at 0.23 Å and BaZnO at 0.73 Å beneath it as cut"}, "method": {"name": "r²SCAN on a slab, with HSE06 for the band edges that are marked so", "program": "dft", "known_error": "In our tests on ten faces, ionisation energies were on average 0.4 eV off in HSE06 and 0.8 in r²SCAN, and up to 1.1 and 1.7 too low (MgO), and seven faces' affinities 0.3 and 0.4 eV off on average, and up to 0.9 and 1.2; the surface energy is untested."}, "notes": ["The band edges are the crystal's own, and leave out the face's states in the gap.", "The cut breaks 14.7 Ba–O (2.93 to 3.19 Å) and 7.3 Zn–O (2.00 to 2.28 Å) bonds per nm², for the two new faces together.", "The slab is bare and stoichiometric. A learned potential (PET-OMat) chose its cut and starting positions, from which r²SCAN relaxed it, with its middle held. A reconstruction may have been missed.", "The remaining notes are on the crystal's structure and ground state.", "The gap in r²SCAN is typically 20 to 30% too narrow, by our tests."], "structure": {"cell": {"a": 5.311, "b": 7.357, "c": 7.595, "alpha": 102.57, "beta": 92.5, "gamma": 94.11}, "sites": [["Ba", "2i", 0.2018, 0.2765, 0.4317], ["Zn", "2i", 0.2007, 0.1119, 0.8946], ["P", "2i", 0.2972, 0.7689, 0.2855], ["P", "2i", 0.2949, 0.6887, 0.8998], ["O", "2i", 0.0677, 0.8857, 0.2974], ["O", "2i", 0.1112, 0.8447, 0.9061], ["O", "2i", 0.2153, 0.5218, 0.7534], ["O", "2i", 0.2702, 0.6275, 0.0901], ["O", "2i", 0.2951, 0.6521, 0.426], ["O", "2i", 0.4315, 0.2311, 0.1031], ["O", "2i", 0.4559, 0.1087, 0.7033]], "relaxed_in": "r²SCAN", "starting_structure": "a measured one from the Crystallography Open Database", "slab": {"atoms": 66, "thickness_A": 15.9, "surface_cell": {"a": 7.36, "b": 7.6, "gamma": 102.6}}}, "values": {"surface_energy_J_per_m2": 0.64, "ionisation_energy_eV": 7.24, "electron_affinity_eV": 1.98, "ionisation_energy_hse06_eV": 8.12, "electron_affinity_hse06_eV": 1.61, "gap_at_face_eV": 4.73, "filled_surface_states_above_valence_top_eV": 0.53, "tensile_surface_stress_averaged_over_directions_N_per_m": 0.5, "outer_atoms_move_out_from_slab_middle_A": {"O": -0.16}}, "ground_state": {"method": "r²SCAN", "program": "dft", "energy_above_hull_meV_per_atom": 0, "magnetic_order": "none"}, "run_times": {"this_property": ["The learned potential PET-OMat, first guess at the structure, which DFT may not use (22 atoms): 11 s on 4 vCPUs (AMD EPYC).", "The learned potential PET-OMat, screening and relaxations of candidate slabs, 4 runs: from 2.2 min (at most 128 atoms, 1 face) to 11 min (at most 128 atoms, 15 faces) on 16 vCPUs, summing to 21 min.", "r²SCAN relaxation in a fixed cell, 8 runs (cell with vacuum): from 27 s (44 atoms, 9 k-points, 7 steps) to 48 s (44 atoms, 12 k-points, 9 steps) on 16 vCPUs (AMD EPYC), summing to 5.3 min.", "r²SCAN single point, 13 runs: from 8 s (22 atoms, 48 k-points) to 32 s (66 atoms, 12 k-points, cell with vacuum) on 16 vCPUs (AMD EPYC), summing to 4.0 min.", "r²SCAN single point, 2 runs: 16 s (22 atoms, 45 k-points) and 39 s (44 atoms, 4 k-points, cell with vacuum) on 4 vCPUs (AMD EPYC).", "r²SCAN single point with band energies, 4 runs (66 atoms, cell with vacuum): from 50 s (9 k-points, bands at 20 k-points) to 62 s (12 k-points, bands at 29 k-points) on 16 vCPUs (AMD EPYC), summing to 3.8 min.", "r²SCAN single point with band energies, 2 runs (22 atoms, 24 k-points, bands at 1 k-point): 12 s each on 4 vCPUs (AMD EPYC).", "HSE06 single point with band energies (22 atoms, 24 k-points, bands at 1 k-point): 24 s on 16 vCPUs (AMD EPYC).", "HSE06 single point, 4 runs (44 atoms, cell with vacuum): from 7.1 min to 12 min (both of those: 6 k-points) on 16 vCPUs (AMD EPYC), summing to 38 min.", "Together these used 19 vCPU-hours.", "These runs were for 4 cuts of its faces together."]}}